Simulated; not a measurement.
{"formula": "KCrO3Cl", "space_group": "P2_1/c", "property": "effective masses", "method": {"name": "r²SCAN without spin–orbit coupling or phonons, as the bare bands' conductivity masses, averaged over each edge's carriers at 300 K", "program": "The DFT code and BoltzTraP2 26.3.1"}, "notes": ["A carrier's mass is the harmonic mean over directions.", "The distance to the next band is the least at one k-point, among the states within 0.1 eV of the edge.", "A density-of-states mass gives the effective density of states at 300 K, and can lie under the conductivity mass where a band isn't parabolic.", "Values are capped at 50 mₑ. A heavier mass is only rough, and the interpolation's noise can make it far too light.", "Coordinates of k are in the reciprocal axes of the conventional cell.", "The remaining notes are on the crystal's structure and ground state.", "In a chromate or an alkali metal's vanadate, the gap in r²SCAN can be too wide, as four were by 15 to 23% in our tests."], "caution": "Some of these results are doubtful; see the notes after them.", "values": {"electron_mass_mₑ": 12, "electron_masses_by_direction_mₑ": {"along b": 7.5, "at 17° from the normal to the ab plane": 17, "at 17° from a": 20}, "electron_density_of_states_mass_mₑ": 11, "effective_density_of_conduction_states_at_300_K_per_cm3": 9.1e+20, "conduction_bottom_at": "zone-boundary point k = (0.5, 0, 0)", "distance_to_the_next_conduction_band_eV": 0.0, "hole_mass_mₑ": 9.8, "hole_masses_by_direction_mₑ": {"along c": 3.8, "along b": 25, "normal to the bc plane": "over 50"}, "hole_density_of_states_mass_mₑ": 16, "effective_density_of_valence_states_at_300_K_per_cm3": 1.6e+21, "valence_top_at": "zone-boundary point k = (0.5, 0.5, 0)", "distance_to_the_next_valence_band_eV": 0.0}, "structure": {"cell": {"a": 8.099, "b": 7.273, "c": 7.732, "beta": 93.12}, "sites": [["K", "4e", 0.1737, 0.1433, 0.141], ["Cr", "4e", 0.2214, 0.623, 0.1368], ["Cl", "4e", 0.4485, 0.7193, 0.6533], ["O", "4e", 0.0709, 0.7336, 0.619], ["O", "4e", 0.2089, 0.5026, 0.3087], ["O", "4e", 0.2213, 0.0105, 0.4726]], "relaxed_in": "r²SCAN", "starting_structure": "a measured one from the Crystallography Open Database"}, "ground_state": {"method": "r²SCAN", "program": "dft", "energy_above_hull_meV_per_atom": 9, "magnetic_order": "none"}, "notes_on_the_results": {"notes": ["Holes, whose edge lies at the zone-boundary point k = (0.5, 0.5, 0): 3.81 mₑ along c, 25.4 along b and 250 normal to the bc plane, with a harmonic mean of 9.81. Their density-of-states mass, with all bands and valleys, is 15.9 mₑ. Two bands meet at the edge.", "HSE06 puts the valence top at zone-boundary point k = (0.5, 0, 0), so the holes' masses may differ from these."], "on_the_method": {"known_error": "We have no test on bands as narrow as its electrons' and holes', whose masses depend strongly on the functional, and whose real carriers often hop as small polarons."}}, "run_times": {"this_property": ["r²SCAN single point with band energies, 5 runs (24 atoms, 24 k-points): from 12 s (bands at 40 k-points) to 34 s (bands at 320 k-points) on 16 vCPUs (AMD EPYC), summing to 2.0 min.", "r²SCAN single point with band energies (24 atoms, 24 k-points, bands at 2 k-points): 16 s on 4 vCPUs (AMD EPYC).", "BoltzTraP2, band interpolation and Boltzmann transport (24 atoms, 19 bands, 352 irreducible k-points): 6 s on 4 vCPUs (AMD EPYC).", "Together these used 33 vCPU-minutes."]}}